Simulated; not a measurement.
{"formula": "SrNbO3", "space_group": "Pm-3m", "property": "vacancy", "of": {"defect": "O vacancy", "charge": 0}, "method": {"name": "r²SCAN supercell, relaxed in a fixed cell", "program": "dft", "known_error": "In 25 pure metals the vacancy's energy was 0.3 eV from the measured one on average and up to 1.1 eV off, and O's in twelve oxides 0.8 eV and up to 1.9; no alloy or metallic compound was checked, and of magnetic compounds only two oxides, whose O vacancies were 0.3 and 0.9 eV too high."}, "notes": ["It is in a supercell of 60 atoms that repeats every 9.9 Å.", "In the compound the chemical potential of O is at most its element's, and wherever it is lower, the vacancy costs less by as much.", "The remaining notes are on the crystal's structure and ground state.", "A measured crystal that otherwise matches it is reported with a distortion to a lower symmetry, which the calculated one lacks."], "caution": "Some of these results are doubtful; see the notes after them.", "structure": {"cell": {"a": 4.038}, "sites": [["Sr", "1a", 0, 0, 0], ["Nb", "1b", 0.5, 0.5, 0.5], ["O", "3c", 0, 0.5, 0.5]], "relaxed_in": "r²SCAN", "starting_structure": "a calculated one from the Materials Project"}, "values": {"formation_energy_with_its_atom_put_in_its_element_eV": 6.42, "the_same_with_no_atom_moved_eV": 6.6, "element_as": "O₂ molecules", "change_of_net_moment_muB": null}, "ground_state": {"method": "r²SCAN", "program": "dft", "energy_above_hull_meV_per_atom": 4, "magnetic_order": "none"}, "notes_on_the_results": {"notes": ["Relaxing moves the nearest atoms: 2 Nb by 0.18 Å inwards on average.", "A learned potential (PET-OMat) finds the crystal itself ready to distort, which may be its own error, so DFT started from the undistorted crystal. Other minima weren't looked for, and one may be lower.", "It came out with a moment of 2.1 μB, which isn't settled, since r²SCAN gives false moments to some non-magnetic metals."]}, "run_times": {"this_property": ["The learned potential PET-OMat, relaxations of a supercell with a vacancy (59 atoms, 1 defect position): 21 s on 16 vCPUs (Intel Xeon).", "r²SCAN relaxation in a fixed cell, 3 runs (3×3×3 k-mesh): from 34 s (60 atoms, 4 steps) to 72 s (59 atoms, spin-polarised, 6 steps) on 16 vCPUs (AMD EPYC), summing to 2.5 min.", "r²SCAN single point, 7 runs (59 atoms, spin-polarised): from 42 s (3×3×3 k-mesh) to 3.7 min (192 k-points) on 16 vCPUs (AMD EPYC), summing to 9.7 min.", "r²SCAN single point, 2 runs (5 atoms): 5 s (324 k-points) and 15 s (2,304 k-points) on 4 vCPUs (AMD EPYC).", "Together these used 3.3 vCPU-hours.", "Its runs, timed or not, include those on the perfect crystal, but not any shared ones behind its element's energy."]}}